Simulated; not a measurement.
{"formula": "LiTlNbCl6", "space_group": "P-31c", "property": "relaxed structure and formation energy", "method": {"name": "r²SCAN+rVV10", "program": "our DFT code"}, "notes": ["A learned potential took the relaxation's first steps, and DFT finished it. No distortion of lower symmetry was looked for, except any that an order of spins or orbitals brings, so the crystal may be unstable against one.", "The values with spin–orbit coupling rest on a further run, with no atom moved and the spins started along c. All the others leave it out. In our tests on six compounds, our DFT code and VASP differed by 0.01 eV per atom on average in the coupling's effect on the formation energy.", "The hull is built from a list of measured and predicted phases of these elements, in the same method. Most of those were relaxed by a learned potential and then loosely by DFT, which in a few left the potential's cell as it was.", "In our tests the cohesive energies of 22 transition metals missed by 0.4 eV per atom on average, and a compound carries its elements' errors in proportion.", "Without spin–orbit coupling, which lowers free atoms of Tl, Pb, Bi and Po, the cohesive energy is too high.", "The formation energy is relative to bcc Li, hcp Tl, bcc Nb and Cl₂ molecules.", "Our list of phases has no other structure of this formula, so none was compared.", "Without a U, the gap in r²SCAN+rVV10 of a compound with moments on an open d shell can be several times too narrow.", "r²SCAN+rVV10 can choose the wrong magnetic order, or give one to a crystal that really has none."], "caution": "Some of these results are doubtful; see the notes after them.", "structure": {"cell": {"a": 6.508, "c": 13.27}, "sites": [["Li", "2c", "1/3", "2/3", 0.25], ["Tl", "2b", 0, 0, 0], ["Nb", "2d", "2/3", "1/3", 0.25], ["Cl", "12i", 0.0113, 0.3848, 0.6443]], "relaxed_in": "r²SCAN+rVV10", "before_relaxation": {"source": "a calculated one from the Alexandria database", "space_group": "P-31c", "cell": {"a": 6.61, "c": 13.97}, "sites": [["Li", "2c", "1/3", "2/3", 0.25], ["Tl", "2b", 0, 0, 0], ["Nb", "2d", "2/3", "1/3", 0.25], ["Cl", "12i", 0.0168, 0.3826, 0.649]]}}, "values": {"formation_energy_eV_per_atom": -1.614, "energy_above_hull_meV_per_atom": 51, "cohesive_energy_eV_per_atom": 3.68, "band_gap_eV": 0.34, "gap_is_direct": true, "least_direct_gap_eV": 0.34, "density_g_per_cm3": 3.53, "volume_Å3_per_atom": 27.04, "magnetic_order": "ferromagnetic", "kind_of_order_is_decided_in_this_method": false, "net_moment_μB_per_formula_unit": 1.0, "formation_energy_with_spin_orbit_eV_per_atom": -1.594, "band_gap_with_spin_orbit_eV": 0.32, "dimensions_of_bonding": 3, "is_polar": false, "nearest_neighbours_Å": {"Nb–Cl": 2.43, "Li–Cl": 2.52, "Tl–Cl": 3.12}, "neighbours": {"Li": "6 Cl at 2.52 Å [LiCl₆ octahedron, angles 79 to 98°]", "Tl": "6 Cl at 3.12 Å [TlCl₆ octahedron, angles 86 to 94°]", "Nb": "6 Cl at 2.43 Å [NbCl₆ octahedron, angles 83 to 98°]", "Cl": "1 Nb at 2.43 Å, 1 Li at 2.52 Å and 1 Tl at 3.12 Å"}, "shortest_distances_of_other_pairs_Å": {"Li–Nb": 3.76}, "lowest_mixture_of_other_formulas": [{"formula": "TlNbCl6", "space_group": "C2/c", "share_of_atoms": 0.356, "formation_energy_eV_per_atom": -1.532, "structure_is_from": "the Materials Project"}, {"formula": "Tl2NbCl6", "space_group": "I4/mmm", "share_of_atoms": 0.3, "formation_energy_eV_per_atom": -1.486, "structure_is_from": "Alexandria"}, {"formula": "LiCl", "space_group": "Fm-3m", "share_of_atoms": 0.222, "formation_energy_eV_per_atom": -2.126, "structure_is_from": "the Materials Project"}, {"formula": "Nb3Cl8", "space_group": "P-3m1", "share_of_atoms": 0.122, "formation_energy_eV_per_atom": -1.655, "structure_is_from": "the Materials Project"}], "energy_above_that_mixture_meV_per_atom": 51}, "notes_on_the_results": {"notes": ["Through its 6 Cl, Li shares edges with 3 Nb, and corners with 6 Tl. Through its 6 Cl, Tl shares corners with 6 Li and 6 Nb. Through its 6 Cl, Nb shares edges with 3 Li, and corners with 6 Tl.", "The magnetic order is undecided, since the lowest states are too close to rank with confidence.", "The gap depends on the order: in r²SCAN+rVV10 and on the same k-points, another state, with opposed spins and no net moment, has a gap that is 0.10 eV wider.", "The band gap is direct, at M. Both edges of the gap belong to the majority spin.", "Spin–orbit coupling changes the gap by at most a third, and on average narrows the direct gaps by under a third of the least one, so the bands are taken not to be inverted by it."], "on_the_method": {"known_error": "On compounds with a large volume per atom in our tests, it missed measured formation enthalpies by 0.06 eV per atom and volumes by 1.7% on average. Its competing phases and elements may have used any of our builds. Put on one zero, their energies agreed within 0.13 meV per atom in nine of ten, but about one magnetic run in fifty ended in another state."}}, "run_times": {"relaxation_and_ground_state": ["The learned potential PET-MAD, first guess at the structure, which DFT may not use (18 atoms): 16 s on 4 vCPUs (AMD EPYC).", "Our DFT code, r²SCAN+rVV10 single point (18 atoms, 32 k-points, spin-polarised): 85 s on 4 vCPUs (Intel Xeon).", "Our DFT code, r²SCAN+rVV10 relaxation, 5 runs (spin-polarised): from 7 s (18 atoms, 96 k-points, 2 steps) to 39 s (18 atoms, 108 k-points, 7 steps) on 16 vCPUs, summing to 1.7 min.", "Our DFT code, r²SCAN+rVV10 single point, 9 runs (spin-polarised): from 7 s (18 atoms, 48 k-points, light settings) to 75 s (36 atoms, 48 k-points, light settings) on 16 vCPUs (Intel Xeon), summing to 4.3 min.", "Our DFT code, r²SCAN+rVV10 single point (18 atoms, 48 k-points, light settings): 16 s on 4 vCPUs (Intel Xeon).", "Our DFT code, r²SCAN+rVV10 single point with band energies, 3 runs (18 atoms, spin-polarised): from 11 s (32 k-points, bands at 15 k-points) to 15 s (96 k-points, bands at 35 k-points) on 16 vCPUs (Intel Xeon), summing to 39 s.", "Our DFT code, r²SCAN+rVV10+SOC single point with band energies, 2 runs (18 atoms, 32 k-points): 25 s (with a search for the band edges over many further k-points) and 49 s (bands at 15 k-points) on 16 vCPUs (Intel Xeon).", "Together these used 2.2 vCPU-hours."]}}